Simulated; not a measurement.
{"material": "amorphous Ta₅₅Ti₃₂Si₁₃ oxide", "family": "optical oxide films and glasses", "design": {"base": "Ta", "second": "Ti", "second_percent": 32, "third": "Si", "third_percent": 13, "fourth": null, "fourth_percent": 0}, "nominal_atomic_percent": {"O": 69.47, "Si": 3.97, "Ta": 16.79, "Ti": 9.77}, "method": "One cell of this glass, which learned potentials quenched from the melt and DFT then relaxed. One cell's values scatter about the glass's. Springs kept the hot anions from pairing. So fast a quench leaves more disorder than a real glass has, and the composition may really crystallise or unmix. VASP then calculated the cells in r²SCAN+rVV10 at one k-point, without spin. A cell counts as relaxed if no force is over 0.15 eV/Å. A learned potential proposes how the ions follow a strain or a field, and directions in which it slides are pinned. That can leave one cell's modulus a fifth too high. The moduli are Voigt's averages, an upper bound. Neighbours are counted within 1.32 times the cation's usual distance to its three nearest anions, and their means are over the cations. The mean bond length averages each kind of bond's median. The formation energy is from the elements' crystals and molecules, whose runs had their own cutoff and k-meshes, with no correction. The electrons' responses are plain r²SCAN's. The spectrum is of independent electrons on a finer mesh, with the empty bands raised by HSE06's shift. Tauc's line is fitted where α is 30,000 to 200,000 per cm, and no gap is given where it ends well below the cells' lowest transitions. The index is at 633 nm, from ε∞ in a finite field, with that spectrum's dispersion.", "check_against_measurements": {"summary": "Against measurements on dense films and bulk glasses of oxides and oxynitrides, this method's mean error, and its root-mean-square error in a change, were: density 1% low and 5% (45 cases); Young's modulus 18% low and 21% (29 cases); index 1% high and 3% (34 cases); dielectric constant κ 3% low and 37% (76 cases); Tauc gap 13% low and 23% (31 cases, and 1 with no value). Over amorphous materials of all sorts, they were 1% high and 2% for 50 bond lengths, and 1% high and 13% for 53 coordination numbers. No formation energy or thermal conductivity was compared.", "properties": {"density": {"bar": "met", "least_change_taken_as_resolved": "12%"}, "Young's modulus": {"bar": "missed, with an error in a change of 21% (23% among films), against a bar of 11% and 64% for predicting no change", "least_change_taken_as_resolved": "26%"}, "refractive index": {"bar": "missed, with an error in a change of 4.1% among films, against a bar of 3.5% and 19% for predicting no change", "least_change_taken_as_resolved": "7%"}, "dielectric constant κ": {"bar": "missed, with an error in a change of 37% (45% among films), against a bar of 15% and 90% for predicting no change", "least_change_taken_as_resolved": "57%"}, "Tauc gap": {"bar": "missed, with an error in a change of 23%, against a bar of 9% and 39% for predicting no change", "least_change_taken_as_resolved": "26%"}, "mean bond length": {"bar": "missed, with an error in a change of 2.7% among films, against a bar of 2% and 22% for predicting no change", "least_change_taken_as_resolved": "4%"}, "mean coordination number": {"bar": "missed, with an error in a change of 13% (15% among films), against a bar of 10% and 69% for predicting no change", "least_change_taken_as_resolved": "17%"}}}, "atoms_in_the_cell": {"O": 68, "Si": 4, "Ta": 16, "Ti": 10}, "density_g_per_cm3": 5.927, "youngs_modulus_gpa": 91.44, "mean_coordination": 5.333, "mean_bond_length_angstrom": 1.909, "formation_energy_ev_per_atom": -3.077, "static_dielectric_constant": 18.265, "refractive_index": 2.112, "tauc_gap_ev": 4.371, "bulk_modulus_gpa": 73.538, "shear_modulus_gpa": 35.366, "electronic_dielectric_constant": 4.266, "hse06_gap_between_levels_at_gamma_ev": 4.26, "failures": [], "structure_from_the_learned_potential": {"cubic_cell_side_angstrom": 10.899, "positions_angstrom": {"O": [[7.355, 8.28, 1.734], [10.433, 5.963, 6.872], [1.403, 9.228, 2.468], [0.42, 4.48, 4.835], [7.577, 10.45, 10.022], [5.288, 1.064, 8.759], [9.577, 4.363, 10.527], [6.284, 3.465, 3.586], [7.559, 10.87, 2.419], [9.365, 6.629, 1.059], [4.913, 5.795, 9.283], [3.167, 1.339, 7.139], [3.521, 3.239, 5.282], [1.64, 10.702, 4.495], [7.745, 3.621, 1.536], [9.526, 9.228, 0.539], [1.902, 9.55, 7.184], [4.129, 10.223, 5.246], [10.361, 0.112, 9.281], [10.178, 4.171, 2.429], [1.083, 1.275, 0.647], [5.334, 6.459, 2.081], [7.951, 5.891, 8.253], [7.124, 5.518, 10.757], [5.048, 5.546, 4.677], [6.856, 4.569, 6.16], [5.821, 8.15, 10.218], [8.667, 2.363, 4.15], [2.889, 4.876, 3.116], [10.006, 7.778, 9.27], [4.651, 4.226, 7.173], [2.871, 7.329, 8.34], [3.492, 6.813, 0.41], [10.028, 9.22, 7.183], [0.329, 0.906, 6.782], [5.664, 1.76, 5.935], [0.626, 8.218, 5.109], [1.351, 3.965, 0.817], [4.945, 10.52, 0.186], [0.759, 6.187, 2.497], [9.651, 10.395, 5.068], [6.286, 7.846, 4.268], [6.313, 10.181, 7.303], [3.079, 7.801, 3.806], [6.393, 3.68, 8.994], [4.939, 4.241, 0.738], [1.524, 4.315, 7.135], [3.296, 3.254, 9.143], [6.444, 2.244, 0.084], [0.819, 6.21, 10.398], [2.981, 0.139, 2.151], [10.229, 0.473, 2.625], [9.616, 8.325, 2.994], [8.63, 0.594, 7.268], [4.173, 9.746, 8.299], [3.6, 1.776, 0.116], [7.947, 8.767, 8.282], [8.694, 2.384, 9.319], [5.104, 1.5, 2.211], [0.696, 2.495, 9.163], [1.371, 2.377, 3.154], [7.266, 10.269, 4.778], [8.273, 7.708, 6.003], [10.014, 3.332, 6.971], [4.839, 9.615, 2.717], [5.897, 6.843, 6.838], [8.116, 5.52, 4.059], [2.103, 9.049, 9.9]], "Si": [[4.195, 0.681, 1.17], [8.942, 8.09, 1.516], [0.071, 4.509, 6.418], [2.758, 8.959, 8.398]], "Ta": [[9.182, 7.119, 7.694], [5.863, 9.892, 9.544], [8.161, 9.861, 6.554], [7.758, 3.672, 10.391], [0.511, 7.862, 3.333], [5.43, 3.645, 5.279], [9.29, 9.566, 9.588], [0.533, 10.127, 6.051], [8.766, 0.563, 3.725], [6.583, 9.296, 3.144], [3.032, 3.246, 7.166], [10.697, 5.282, 0.747], [5.439, 6.352, 0.118], [10.081, 1.798, 8.176], [4.769, 0.338, 6.749], [3.116, 9.69, 3.679]], "Ti": [[1.172, 4.178, 3.199], [8.48, 4.011, 3.234], [5.851, 3.112, 1.747], [2.296, 7.201, 10.084], [6.904, 6.469, 5.323], [5.031, 2.557, 9.702], [6.062, 5.431, 7.912], [1.115, 0.8, 2.34], [4.064, 6.219, 3.31], [1.853, 2.639, 10.562]]}}, "structure_relaxed_by_dft": {"cubic_cell_side_angstrom": 10.862, "positions_angstrom": {"O": [[7.388, 8.17, 1.75], [10.369, 5.997, 6.795], [1.365, 9.316, 2.486], [0.393, 4.493, 4.769], [7.533, 10.45, 9.975], [5.237, 1.043, 8.748], [9.555, 4.376, 10.538], [6.184, 3.53, 3.616], [7.525, 10.795, 2.402], [9.478, 6.679, 0.925], [4.63, 5.832, 9.328], [3.119, 1.331, 7.148], [3.455, 3.233, 5.305], [1.659, 10.705, 4.531], [7.7, 3.701, 1.551], [9.488, 9.281, 0.537], [1.843, 9.538, 7.228], [4.121, 10.173, 5.254], [10.327, 0.19, 9.257], [10.159, 4.226, 2.367], [1.092, 1.204, 0.623], [5.338, 6.445, 2.169], [7.908, 5.86, 8.234], [7.034, 5.55, 10.624], [4.966, 5.578, 4.76], [6.769, 4.598, 6.239], [5.764, 8.108, 10.225], [8.603, 2.39, 4.086], [2.902, 4.83, 3.128], [9.976, 7.76, 9.285], [4.559, 4.259, 7.19], [2.967, 7.174, 7.85], [3.442, 6.697, 0.48], [9.96, 9.216, 7.219], [0.317, 0.952, 6.739], [5.615, 1.77, 5.942], [0.594, 8.216, 5.102], [1.377, 3.9, 0.871], [4.922, 10.48, 0.197], [0.839, 6.18, 2.366], [9.597, 10.354, 5.069], [6.237, 7.8, 4.294], [6.301, 10.167, 7.298], [2.938, 7.773, 3.768], [6.299, 3.695, 8.977], [4.915, 4.261, 0.774], [1.492, 4.379, 7.105], [3.271, 3.254, 9.159], [6.43, 2.279, 0.106], [1.036, 5.919, 10.065], [3.009, 0.18, 2.195], [10.173, 0.46, 2.637], [9.678, 8.27, 2.964], [8.59, 0.623, 7.245], [4.163, 9.654, 8.234], [3.608, 1.798, 0.171], [7.89, 8.728, 8.291], [8.627, 2.47, 9.238], [5.154, 1.482, 2.236], [0.701, 2.521, 9.101], [1.35, 2.335, 3.126], [7.221, 10.214, 4.755], [8.21, 7.711, 6.012], [9.966, 3.362, 6.906], [4.812, 9.52, 2.699], [5.852, 6.87, 6.916], [8.083, 5.525, 4.111], [2.314, 8.514, 9.77]], "Si": [[4.22, 0.685, 1.196], [8.987, 8.082, 1.492], [0.054, 4.546, 6.354], [2.804, 8.733, 8.23]], "Ta": [[9.146, 7.112, 7.71], [5.829, 9.843, 9.502], [8.11, 9.831, 6.542], [7.726, 3.729, 10.365], [0.623, 7.825, 3.32], [5.354, 3.654, 5.322], [9.261, 9.585, 9.542], [0.525, 10.114, 6.037], [8.698, 0.568, 3.721], [6.569, 9.211, 3.125], [2.951, 3.247, 7.186], [10.813, 5.334, 0.619], [5.349, 6.348, 0.237], [10.015, 1.828, 8.113], [4.718, 0.343, 6.775], [3.117, 9.684, 3.685]], "Ti": [[1.169, 4.13, 3.134], [8.521, 4.061, 3.209], [5.829, 3.136, 1.796], [2.679, 6.676, 9.688], [6.88, 6.452, 5.366], [5.011, 2.553, 9.7], [5.967, 5.469, 7.972], [1.091, 0.735, 2.322], [4.01, 6.201, 3.367], [1.836, 2.597, 10.527]]}}, "run_times": ["melt and quench on the learned potential PET-MAD-S 1.6 (with VASP's single points, to correct its pressure), 6 runs (98 to 102 atoms): 10,841 to 14,034 s each on 4 vCPUs (AMD EPYC).", "r²SCAN+rVV10 relaxation in VASP, 6 runs (98 to 102 atoms): 568 to 2,191 s each on 16 vCPUs (AMD EPYC, Intel Xeon).", "r²SCAN response to a field in VASP, 4 runs (98 to 102 atoms): 1,949 to 3,143 s each on 16 vCPUs (AMD EPYC, Intel Xeon).", "r²SCAN response to a field in VASP (again, by damped steps, as the Born charges had missed their sum rule), 2 runs (98 atoms): 3,740 to 4,794 s each on 16 vCPUs (AMD EPYC).", "r²SCAN+rVV10 force constants in VASP, 4 runs (98 to 102 atoms): 673 to 969 s each on 16 vCPUs (AMD EPYC).", "r²SCAN+rVV10 elastic constants in VASP, 6 runs (98 to 102 atoms): 1,236 to 2,190 s each on 16 vCPUs (AMD EPYC, Intel Xeon).", "HSE06 levels in VASP, 4 runs (98 to 102 atoms): 203 to 338 s each on 16 vCPUs (AMD EPYC, Intel Xeon).", "r²SCAN optical spectrum in VASP, 4 runs (98 to 102 atoms): 910 to 1,538 s each on 16 vCPUs (AMD EPYC)."]}